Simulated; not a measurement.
{"formula": "SnSO4", "space_group": "Pnma", "property": "one free layer's structure and bands, and the energy to peel it off the crystal", "method": {"name": "r²SCAN+rVV10, with HSE06 for the gap that is marked so", "program": "dft", "known_error": "In our tests its exfoliation energies lay within the wide scatter of measurements for three crystals and 35% under the one measurement for a fourth, the gaps of 11 monolayers were on average a fifth narrower than tunnelling spectra give on a substrate (which itself narrows them), and the ionisation energies of three dichalcogenides were within 0.15 eV of the usual values on a substrate, so that with the narrow gaps their affinities came out 0.4 to 0.6 eV too large, while wide-gap BN's ionisation energy was 1.5 eV too small. Those tests were all without HSE06."}, "notes": ["Energies are for each Å² that the layer has in the crystal.", "Here k is in the reciprocal vectors of the layer's cell.", "The layer's other figures leave out spin–orbit coupling.", "The layer was relaxed with about 14 Å of vacuum between its images, keeping its symmetry, and wasn't tested for distortions or unstable vibrations. Its cell is converged to about 0.3% by its stress, with any steps made between relaxations in fixed cells.", "The space group and the ground state are the bulk crystal's, as are the sizes of the errors in the later notes, though their warnings about the method hold for the layer too.", "The remaining notes are on the crystal's structure and ground state.", "The gap in r²SCAN+rVV10 is typically 20 to 30% too narrow, by our tests."], "caution": "Some of these results are doubtful; see the notes after them.", "values": {"exfoliation_energy_meV_per_Å2": 44.9, "exfoliation_energy_meV_per_atom": 142, "exfoliation_energy_without_relaxing_the_layer_meV_per_Å2": 59.3, "layer_band_gap_eV": 4.87, "layer_gap_is_direct": null, "layer_least_direct_gap_eV": 4.88, "layer_least_direct_gap_at": "S", "layer_band_gap_hse06_eV": 5.6, "layer_band_gap_with_spin_orbit_eV": 4.81, "layer_ionisation_energy_eV": 8.35, "layer_electron_affinity_eV": 3.48, "layer_magnetic_order": "none", "layer_thickness_between_outermost_nuclei_Å": 5.02, "layer_strain_when_freed_percent": {"least": -0.2, "greatest": 9.0}, "layer_spacing_in_the_crystal_Å": 4.38, "shortest_contact_between_layers_Å": 2.88}, "structure": {"free_layer": {"layer_group_in_its_standard_setting": "pm2_1n", "cell": {"a": 5.326, "b": 7.733, "gamma": 90.0}, "columns": ["element", "x", "y", "height_Å"], "atoms": [["Sn", 0.0, 0.0722, -0.457], ["Sn", 0.5, 0.5722, 0.457], ["S", 0.0, 0.4699, -1.281], ["S", 0.5, 0.9699, 1.281], ["O", 0.0, 0.376, -2.511], ["O", 0.2251, 0.5841, -1.118], ["O", 0.7749, 0.5841, -1.118], ["O", 0.0, 0.3477, -0.087], ["O", 0.5, 0.8477, 0.087], ["O", 0.2749, 0.0841, 1.118], ["O", 0.7251, 0.0841, 1.118], ["O", 0.5, 0.876, 2.511]], "relaxed_in": "r²SCAN+rVV10"}, "bulk_crystal": {"cell": {"a": 8.75, "b": 5.339, "c": 7.093}, "sites": [["Sn", "4c", 0.2153, 0.25, 0.2167], ["S", "4c", 0.0775, 0.25, 0.6767], ["O", "4c", 0.2014, 0.25, 0.5317], ["O", "4c", 0.4244, 0.25, 0.9037], ["O", "8d", 0.1002, 0.0229, 0.7964]], "relaxed_in": "r²SCAN+rVV10", "starting_structure": "a measured one from the Crystallography Open Database"}}, "ground_state": {"method": "r²SCAN+rVV10", "program": "dft", "energy_above_hull_meV_per_atom": 54, "magnetic_order": "none"}, "notes_on_the_results": {"notes": ["The layer's gap comes out indirect, with its valence top at a point near k = (0.37, 0.04) and its conduction bottom at S, but by under 0.1 eV, too little for the method to settle.", "In HSE06, by the DFT code, at the same positions and without spin–orbit coupling, the layer's gap is 5.60 eV, direct or nearly so. The crystal's gap in HSE06 is 5.27 eV.", "In the DFT code's r²SCAN+rVV10, the layer's gap is 4.81 eV with spin–orbit coupling and 4.87 eV without.", "The shortest contact between the crystal's layers is Sn–O, which may be partly a chemical bond, unlike those in the van der Waals crystals of our tests."]}, "run_times": {"this_property": ["r²SCAN+rVV10 single point, 10 runs (24 atoms, 80 k-points): 9 to 13 s each on 16 vCPUs (AMD EPYC), summing to 1.8 min.", "r²SCAN+rVV10 single point, 3 runs (12 atoms, cell with vacuum): from 18 s (12 k-points) to 20 s (20 k-points) on 4 vCPUs (AMD EPYC), summing to 57 s.", "r²SCAN+rVV10 relaxation in a fixed cell, 8 runs (12 atoms, 20 k-points, cell with vacuum): from 13 s (8 steps) to 21 s (6 steps) on 16 vCPUs (AMD EPYC), summing to 2.2 min.", "r²SCAN+rVV10 single point with band energies, 6 runs (12 atoms, cell with vacuum): from 15 s (15 k-points, bands at 27 k-points) to 22 s (12 k-points, bands at 36 k-points) on 16 vCPUs (AMD EPYC), summing to 1.8 min.", "r²SCAN+rVV10 single point with band energies, 6 runs (12 atoms, bands at 7 k-points, cell with vacuum): from 13 s (12 k-points) to 28 s (15 k-points) on 4 vCPUs (AMD EPYC), summing to 2.3 min.", "HSE06 single point with band energies (12 atoms, 8 k-points, bands at 2 k-points, cell with vacuum): 28 s on 32 vCPUs (AMD EPYC).", "HSE06 single point with band energies (24 atoms, 24 k-points, bands at 2 k-points): 23 s on 16 vCPUs (AMD EPYC).", "r²SCAN+rVV10+SOC single point with band energies (12 atoms, 12 k-points, bands at 14 k-points, cell with vacuum): 36 s on 16 vCPUs (AMD EPYC).", "Together these used 2.3 vCPU-hours."]}}